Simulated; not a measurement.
{"formula": "Mg5Ag2", "space_group": "Ibam", "property": "Bader charges", "method": {"name": "r²SCAN, with Bader's analysis of the density", "program": "our DFT code", "known_error": "In our tests on over 100 crystals, our DFT code's and VASP's mean charges of an element differed by 0.01 e in the median, and by about 0.3 e at most, in perchlorates, where our DFT code's match a calculation with all the electrons."}, "notes": ["A Bader charge is not an oxidation state: in a salt it's usually smaller, and in an alloy it also counts how the atoms share the space.", "Our own script averages the atoms' charges, and gives any maximum of the density on a bond between two like atoms of a non-metal or metalloid to those atoms.", "Electrons between the atoms, as in an electride, count as an atom's unless the density has a maximum there."], "values": {"mean_charges_e": {"Mg": 1.38, "Ag": -3.45}, "mean_basin_volumes_Å3": {"Mg": 8.4, "Ag": 49.8}}, "structure": {"cell": {"a": 7.053, "b": 13.397, "c": 5.999}, "sites": [["Mg", "4a", 0, 0, 0.25], ["Mg", "8g", 0, 0.2326, 0.25], ["Mg", "8j", 0.1578, 0.4145, 0], ["Ag", "8j", 0.2327, 0.6233, 0]], "relaxed_in": "r²SCAN", "starting_structure": "a calculated one from the Alexandria database"}, "ground_state": {"method": "r²SCAN", "program": "our DFT code", "energy_above_hull_meV_per_atom": 30, "magnetic_order": "none"}, "run_times": {"this_property": ["Our DFT code, r²SCAN single point with Bader charges (14 atoms, 320 k-points): 15 s on 16 vCPUs (AMD EPYC)."]}}